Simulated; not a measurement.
{"formula": "C6H8N2O2", "space_group": "P2_1/c", "property": "orbital make-up of the electronic states", "method": {"name": "r²SCAN+rVV10, with Löwdin's projections of the states", "program": "our DFT code", "known_error": "In our tests on 61 crystals, our DFT code and VASP agreed within 0.05 eV on a centre and 1 point on a share nine times in ten, but another choice of orbitals often changes a share by 10 to 60% of itself, and typically moves a centre by 0.1 eV, or by 0.3 for an early metal's d and 0.7 for a metal's p."}, "notes": ["Our DFT code projects the states on free atoms' orbitals, made orthogonal by Löwdin's method, and our own script averages over energy, so counts and shares are approximate.", "A shell's centre is the mean energy of the middle 80% of its filled states, over all its element's atoms, and its marks are the means around their 10% and 90% points. Its count includes its share of the bonds, so a formally empty shell has one too.", "Energies are from the valence-band top, and states are counted down to −12 eV. A shell may have gaps between its marks, so its centre is a mean and needn't be a level. Weight in a distant band can pull a mark far out, and the centre too.", "The shares of the highest filled and the lowest empty state are means over any states that are degenerate with them. Those within 0.3 eV can differ, since a flatter band nearby can outweigh that state.", "The rest of the states lies in shells that aren't named, such as most elements' outer s, or in no orbital, as between the atoms.", "The remaining notes are on the crystal's structure and ground state.", "In a crystal of molecules, the gap in r²SCAN+rVV10 was typically 35 to 45% narrower than by G₀W₀ in our tests."], "caution": "Some of these results are doubtful; see the notes after them.", "values": {"filled_shells": {"C 2p": {"electrons_per_atom": 2.7, "centre_eV": -5.66, "lower_mark_eV": -9.6, "upper_mark_eV": -2.1}, "H 1s": {"electrons_per_atom": 0.6, "centre_eV": -5.76, "lower_mark_eV": -8.7, "upper_mark_eV": -4.0}, "O 2p": {"electrons_per_atom": 4.5, "centre_eV": -3.0, "lower_mark_eV": -7.9, "upper_mark_eV": -0.6}, "N 2p": {"electrons_per_atom": 2.3, "centre_eV": -7.26, "lower_mark_eV": -10.2, "upper_mark_eV": -3.8}}, "shares_within_0.3_eV_of_the_valence_band_top_percent": {"O 2p": 68, "N 2p": 15, "C 2p": 15, "H 1s": 1, "the rest": 2}, "shares_within_0.3_eV_of_the_conduction_band_bottom_percent": {"N 2p": 39, "C 2p": 31, "O 2p": 24, "H 1s": 2, "the rest": 4}, "shares_of_the_highest_filled_state_percent": {"O 2p": 67, "N 2p": 17, "C 2p": 12, "H 1s": 2, "the rest": 2}, "shares_of_the_lowest_empty_state_percent": {"N 2p": 39, "C 2p": 31, "O 2p": 23, "H 1s": 2, "the rest": 5}}, "structure": {"cell": {"a": 3.888, "b": 8.848, "c": 8.866, "beta": 101.55}, "sites": [["C", "4e", 0.0715, 0.1523, 0.0071], ["C", "4e", 0.1512, 0.1845, 0.521], ["C", "4e", 0.1836, 0.5924, 0.607], ["H", "4e", 0.0151, 0.6234, 0.0725], ["H", "4e", 0.1099, 0.142, 0.6319], ["H", "4e", 0.3402, 0.6637, 0.694], ["H", "4e", 0.4258, 0.1627, 0.5173], ["O", "4e", 0.4962, 0.6099, 0.2777], ["N", "4e", 0.2592, 0.0575, 0.1154]], "relaxed_in": "r²SCAN+rVV10", "starting_structure": "a measured one from the Crystallography Open Database"}, "ground_state": {"method": "r²SCAN+rVV10", "program": "our DFT code", "energy_above_hull_meV_per_atom": 370, "magnetic_order": "none"}, "notes_on_the_results": {"notes": ["What a shell has below the lowest energy that is counted, as in the 2s bands of N, O and F, is left out, so its count can be short. That limit may run through a band here, so the marks and centres of N 2p may depend on it.", "The remaining notes are on the crystal's structure and ground state.", "Another structure of this formula, a measured one (COD 7052009) in space group P-1, made of separate C₆H₈O₂N₂ molecules whose atoms are bonded differently, lies 255 meV per atom below the crystal."]}, "run_times": {"this_property": ["Our DFT code, r²SCAN+rVV10 single point with density of states (36 atoms, 63 k-points, 735-point k-mesh for the density of states): 39 s on 16 vCPUs (AMD EPYC)."]}}